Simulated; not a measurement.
{"formula": "Zr2PtP", "space_group": "P2_1/m", "property": "orbital make-up of the electronic states", "method": {"name": "r²SCAN, with Löwdin's projections of the states", "program": "our DFT code", "known_error": "In our tests on 61 crystals, our DFT code and VASP agreed within 0.05 eV on a centre and 1 point on a share nine times in ten, but another choice of orbitals often changes a share by 10 to 60% of itself, and typically moves a centre by 0.1 eV, or by 0.3 for an early metal's d and 0.7 for a metal's p."}, "notes": ["Our DFT code projects the states on free atoms' orbitals, made orthogonal by Löwdin's method, and our own script averages over energy, so counts and shares are approximate.", "A shell's centre is the mean energy of the middle 80% of its filled states, over all its element's atoms, and its marks are the means around their 10% and 90% points. Its count includes its share of the bonds, so a formally empty shell has one too.", "Energies are from the Fermi level, and states are counted down to −12 eV, or −17 for Zr 4d and P 3p. A shell may have gaps between its marks, so its centre is a mean and needn't be a level. Weight in a distant band can pull a mark far out, and the centre too.", "Densities of states are of both spins, and are converged to about 5%, except beside narrow peaks and in dips. Those at the Fermi level are averaged over about 0.1 eV, so beside a steep edge they take in its tail.", "The rest of the states lies in shells that aren't named, such as most elements' outer s, or in no orbital, as between the atoms. Most metals' empty p shells aren't projected on, so their neighbours' counts and shares take in part of that weight.", "These states are calculated without spin–orbit coupling, which would split Pt 5d."], "values": {"filled_shells": {"Zr 4d": {"electrons_per_atom": 3.0, "centre_eV": -2.49, "lower_mark_eV": -6.2, "upper_mark_eV": -0.4}, "Pt 5d": {"electrons_per_atom": 8.8, "centre_eV": -4.25, "lower_mark_eV": -5.7, "upper_mark_eV": -2.3}, "P 3p": {"electrons_per_atom": 3.8, "centre_eV": -4.24, "lower_mark_eV": -6.4, "upper_mark_eV": -1.5}}, "states_at_the_fermi_level_per_eV_per_atom": 0.43, "mean_states_per_eV_per_atom_in_ranges_from_the_fermi_level": {"−1.5 to 0 eV": 0.59, "−0.3 to 0 eV": 0.53, "0 to 0.3 eV": 0.42, "0 to 1.5 eV": 0.51}, "shares_at_the_fermi_level_percent": {"Zr 4d": 73, "Pt 5d": 10, "P 3p": 5, "the rest": 13}, "states_at_the_fermi_level_per_eV_per_atom_of_its_element": {"Zr 4d": 0.63, "Pt 5d": 0.16, "P 3p": 0.082}}, "structure": {"cell": {"a": 5.382, "b": 3.759, "c": 7.7, "beta": 109.77}, "sites": [["Zr", "2e", 0.2159, 0.25, 0.4204], ["Zr", "2e", 0.7227, 0.25, 0.9332], ["Pt", "2e", 0.6364, 0.25, 0.2982], ["P", "2e", 0.1229, 0.25, 0.7978]], "relaxed_in": "r²SCAN", "starting_structure": "a calculated one from the Alexandria database"}, "ground_state": {"method": "r²SCAN", "program": "our DFT code", "energy_above_hull_meV_per_atom": 88, "magnetic_order": "none"}, "notes_on_the_results": {"notes": ["Within 1.5 eV of the Fermi level the density of states, per eV and atom and averaged over about 0.1 eV, is highest (0.81) at −0.80 eV. It stays above half of that from −1.13 to +0.03 eV. Within 1.5 eV of the Fermi level it is lowest (0.32) at −1.25 eV."]}, "run_times": {"this_property": ["Our DFT code, r²SCAN single point with density of states (8 atoms, 350 k-points, 2,106-point k-mesh for the density of states): 55 s on 16 vCPUs (Intel Xeon)."]}}